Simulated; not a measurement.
{"title": "Electromigration: the electrons' wind on Pd as it jumps into a vacancy of Pd2Al3", "method": "Plane-wave PAW DFT, at 570 eV with a Fermi–Dirac smearing of 0.1 eV and no spin–orbit coupling, in a cell of 90 sites at the cold lattice. r²SCAN relaxed this named jump's ends, from shaken starts, and its path, by a nudged elastic band of five images that also tried three routes to the side, and searched its start and top for lower electronic states. Other routes through the crystal weren't searched here. On a spline through that band, and with no further relaxation, 11 images (half of them by symmetry) gave self-consistent Hamiltonians on 4×4×4 k-points, which the program projected on s, p and d orbitals on 2×2×2. The highest energy is that of a parabola through the top three. The wind is from our own script, and not from that program. It sets each Hamiltonian into the infinite crystal, solves for the scattered waves at the Fermi level (broadened by 0.06 eV) to all orders, fills them as a current would with one relaxation time for all, and sums their work on the atom and its yielding neighbours. Between images it interpolates the Hamiltonians by a cubic, and takes more points of that wherever the force peaks. PBEsol, RPBE and LAK take the same path, scaled to each one's own volume of the crystal, and start from the same spin state. This is a jump in the bulk, whereas atoms in a thin line mostly move along its boundaries and faces. LAK's energies aren't given.", "our tests": "From cells of 64 sites to ones of 108 or 125, r²SCAN's K changed by 1 to 11% for the own atoms of Al, Cu and Mo, by 9 µΩ·cm (over half of a value near zero) for Rh's, and by 40% for Ni in NiAl. From about 100 sites to twice as many, it changed by 7% for that jump and by 4% for one of Al in CuAl2. Twice as many images changed it by 2% or less for Mn in Cu and Nb in Al3Nb, by 3 and 12 µΩ·cm (17% and nearly all, of values near zero) for Ir in IrAl and Rh in RhSi, and by 6 to 48% for Co in Cu, Rh, Ir, W and Co2Si, whose electronic state seems to switch on the way. A band of 11 images changed it by at most 5% in five crooked jumps, and twice the broadening raised Mo's by 11%. On unrelaxed jumps in PBEsol, a rough second route through the program's own linear response gave the force at the top within about 15% in Cu and Al and 35% in Mo. The single relaxation time is untested, and matters most where electrons and holes nearly cancel.", "lab check": "This method missed its lab check. Against 14 firmly measured effective charges times resistivities, nearly all in noble or simple metals, the main method had the wrong sign in 1 (sodium, whose cold cell distorted), and erred by a factor of 1.7 on average, with a wrong sign counted as tenfold. Against 14 less certain ones it had the wrong sign in 4, and the factor was 3.3. In transition metals its sign was wrong in 3 of 4. Most measurements include the direct force, and laboratories differ severalfold. We found none for Ru, Mo, Rh, Ir, W or a compound.", "host": {"formula": "Pd2Al3", "structure": "D513", "space group": "P-3m1 (164)", "a, b and c in r²SCAN, Å": [4.218, 4.218, 5.163]}, "jump": {"sites": "from the Pd site to another", "length, Å": 2.93, "in units of a, b and c": [0.33, 0.67, -0.31], "its path, in r²SCAN": "With its copies this jump leads only within layers. By itself it then carries matter only that way, so K along the jump needn't be that of the drift."}, "result": {"about": "K is the current's work over the whole jump, divided by the jump's length, the charge e and the current density. It's negative where the atom is pushed along the electrons' flow, towards the anode, and K over the metal's resistivity is the wind's part of this jump's effective charge Z*. The field's direct force isn't in it. An element's measured Z* combines all the jumps that carry it through the crystal, and a solute's also has the flow of vacancies around it.", "the wind's coefficient K, in µΩ·cm, for a current along the jump": {"r²SCAN": -291, "PBEsol": -279, "RPBE": -273, "LAK": -285}, "K with the Fermi level 0.05 eV lower and higher, in r²SCAN": [-292, -280], "direction": "As calculated, with the current along the jump, the wind pushes it along the electrons' flow in each method, and their range is 6% of their mean. K's real sign may be the opposite, since this method often had the wrong sign against the few, uncertain measurements in transition metals.", "K for other currents, over the jump's length in their direction, in r²SCAN": {"along c": -326, "across c": -275}, "the size of its mean force at 10 MA/cm², in r²SCAN, eV/µm": 0.29, "the highest energy over the start, with no current, eV": {"r²SCAN": 2.49, "PBEsol": 2.43, "RPBE": 2.15}, "rates": {"about": "The common logarithm of (kT/h) exp(−E/kT), per second, for this jump once the vacancy is there, with the highest energy as E. The prefactor is assumed, so it may be a power of ten or two off. In our tests, larger cells changed such barriers by up to 7%, or by up to about 2.5 powers of ten at 105 °C.", "105 °C": {"r²SCAN": -20.3, "PBEsol": -19.5, "RPBE": -15.8}, "400 °C": {"r²SCAN": -5.5, "PBEsol": -5.0, "RPBE": -2.9}}}, "along the path, in r²SCAN": {"the atom's progress along the jump at each image, Å": [0.01, 0.22, 0.48, 0.8, 1.13, 1.46, 1.8, 2.13, 2.44, 2.7, 2.92], "energy at each image, eV": [0.0, 0.18, 0.69, 1.47, 2.19, 2.49, 2.19, 1.47, 0.69, 0.18, 0.0], "K in each stretch between images, µΩ·cm": [88, 71, -116, -478, -804, -803, -478, -116, 71, 88], "its nearest atoms in r²SCAN, Å": {"at the start": ["1 Al at 2.51", "1 Al at 2.52", "1 Al at 2.53", "1 Al at 2.57", "1 Al at 2.61", "1 Al at 2.62", "2 Al at 2.65", "1 Pd at 2.90", "1 Pd at 2.91"], "at the top": ["2 Al at 2.34", "2 Al at 2.43"]}, "the whole defect's resistivity, µΩ·cm per at.%": {"by our script, with Ziman's formula, along the jump": {"at the start": 7.59, "at the middle image": 33.4}, "at the start, as a mean over directions": {"by that formula": 7.69, "by the program's own solver, in r²SCAN": 7.62}}}, "series": ["The electrons' wind on the host atoms in conductors for wiring"], "structures, in r²SCAN": {"crystal": {"primitive vectors, Å": [[4.218, 0.0, 0.0], [-2.109, 3.6529, 0.0], [0.0, 0.0, 5.1626]], "atoms, Å": ["Al 0 0 0", "Al 0 2.4353 3.3336", "Al 2.109 1.2176 1.829", "Pd 0 2.4353 0.8108", "Pd 2.109 1.2176 4.3517"], "supercell, in primitive vectors": [[-2, -1, 2], [1, 2, 2], [-1, 1, -2]]}, "the jump's two sites, Å": [[-0.0, 2.4353, 0.8108], [-0.0, 4.8705, -0.8108]], "the atom and its nearest at the start, from its first site": ["Pd 0.001 0 -0.012", "Al 2.042 1.255 -0.775", "Al -2.051 1.251 -0.766", "Al -0.005 0.015 2.516", "Al -0.001 -2.44 -0.814", "Al -0.003 -0.005 -2.624", "Al 0.005 2.438 0.945", "Al -2.109 -1.217 1.02", "Al 2.118 -1.216 1.021", "Pd 2.104 -1.19 -1.622", "Pd -2.104 -1.19 -1.623", "Pd 4.217 0.003 0", "Pd -4.217 0 -0.001", "Pd -2.108 3.653 -0.012", "Pd 2.113 -3.651 -0.002", "Pd 2.111 3.653 -0.009", "Pd -2.113 -3.653 -0.002", "Pd -0.001 2.434 3.531", "Pd 2.111 -1.215 3.544", "Pd -2.112 -1.216 3.543", "Al 0.005 2.438 -4.089"], "the atom and its nearest at the top, from its first site": ["Pd 0.001 1.217 -0.811", "Al 2.34 1.214 -0.809", "Al -2.339 1.221 -0.813", "Al 0.002 -0.23 -2.763", "Al -0.002 2.664 1.141", "Pd 2.088 3.616 -0.015", "Pd -2.088 -1.18 -1.607", "Pd 2.092 -1.188 -1.607", "Pd -2.092 3.623 -0.014", "Al 0.003 2.365 -4.06", "Al -0.003 0.07 2.439", "Al -0.001 4.824 -0.782", "Al 0.001 -2.389 -0.84", "Al 2.162 3.66 -2.622", "Al -2.163 -1.225 1.001", "Al -2.169 3.663 -2.622", "Al 2.169 -1.228 1.001", "Pd 4.273 2.477 -1.634", "Pd -4.273 -0.042 0.012", "Pd 4.276 -0.046 0.013", "Pd -4.276 2.481 -1.635"]}, "run_times": ["r²SCAN relaxation of the perfect crystal (5 atoms): 21 s on 8 vCPUs (AMD EPYC).", "r²SCAN relaxations and nudged elastic band in the DFT code (89 atoms): 3,326 s on 16 vCPUs (Intel Xeon).", "r²SCAN single points along a jump, with their models in local orbitals, in the DFT code (89 atoms): 1,335 s on 16 vCPUs (AMD EPYC).", "PBEsol stresses of the perfect crystal, for its volume, in the DFT code (5 atoms): 26 s on 8 vCPUs (AMD EPYC).", "PBEsol single points along a jump, with their models in local orbitals, in the DFT code (89 atoms): 1,109 s on 16 vCPUs (AMD EPYC).", "RPBE stresses of the perfect crystal, for its volume, in the DFT code (5 atoms): 28 s on 8 vCPUs (AMD EPYC).", "RPBE single points along a jump, with their models in local orbitals, in the DFT code (89 atoms): 1,335 s on 16 vCPUs (Intel Xeon).", "LAK stresses of the perfect crystal, for its volume, in the DFT code (5 atoms): 34 s on 8 vCPUs (Intel Xeon).", "LAK single points along a jump, with their models in local orbitals, in the DFT code (89 atoms): 1,219 s on 16 vCPUs (AMD EPYC).", "r²SCAN residual resistivity in the DFT code (89 atoms): 157 s on 16 vCPUs (AMD EPYC)."]}